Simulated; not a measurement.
{"formula": "Ca2Ir3GaGe4", "space_group": "P-4m2", "property": "Mössbauer parameters", "of": {"nucleus": "193Ir"}, "method": {"name": "r²SCAN", "program": "dft", "known_error": "These runs use's own PAW data, which differ from the ground state's."}, "notes": ["Spin–orbit coupling is left out, which can move the gradients at and beside Ir. In our tests it moved some heavy elements' by next to nothing, and Bi's in Bi₂Se₃ by over half."], "values": {"sites": {"Ir1": {"isomer_shift_mm_per_s": -0.45, "quadrupole_splitting_mm_per_s": -0.81, "Vzz_1e21_V_per_m2": -5.27, "asymmetry": 0, "Vzz_axis": "along c"}, "Ir2": {"isomer_shift_mm_per_s": 0.83, "quadrupole_splitting_mm_per_s": -1.73, "Vzz_1e21_V_per_m2": -10.7, "asymmetry": 0.55, "Vzz_axis": "along c (towards a neighbouring Ge)"}}, "mean_isomer_shift_mm_per_s": 0.4}, "structure": {"cell": {"a": 4.168, "c": 10.54}, "sites": [["Ca", "2g", 0, 0.5, 0.2535], ["Ir", "1a", 0, 0, 0], ["Ir", "2g", 0, 0.5, 0.6256], ["Ga", "1b", 0.5, 0.5, 0], ["Ge", "1c", 0.5, 0.5, 0.5], ["Ge", "1d", 0, 0, 0.5], ["Ge", "2g", 0, 0.5, 0.8577]], "relaxed_in": "r²SCAN", "starting_structure": "a calculated one from the Alexandria database"}, "ground_state": {"method": "r²SCAN", "program": "dft", "energy_above_hull_meV_per_atom": 110, "magnetic_order": "none"}, "notes_on_the_results": {"notes": ["The parameters are for atoms at rest. Velocities are for the γ ray of 73 keV. The splitting has the sign of eQVzz, for the ground level's tabulated quadrupole moment Q of +751 mb (Stone, IAEA, INDC(NDS)-0833, 2021). A site's number counts its element's sites in the structure's order.", "By Löwdin's projections in the DFT code, Ir1's d orbitals hold 8.15 electrons, and dxy + dx²−y² − (dxz + dyz)/2 − dz² is +0.03, with z along the axis of Vzz; Ir2's d orbitals hold 8.18 electrons, and dxy + dx²−y² − (dxz + dyz)/2 − dz² is 0.00, with z along the axis of Vzz. These counts move charge from anions to cations, so they compare only between sites with like neighbours, and to about 0.03 electron. A positive imbalance makes Vzz more positive, but uneven p orbitals, which aren't counted, often outweigh it.", "The isomer shift is against Ir metal, from the density at the nucleus by a straight line that is fitted to the measured shifts of 7 sites. So few sites make the known error itself unsure, and five of them are complex ions, which we calculated in salts of our own choice."]}, "run_times": {"this_property": ["r²SCAN single point with electric field gradients (10 atoms, 2,250 k-points): 2.0 min on 4 vCPUs (Intel Xeon).", "r²SCAN single point with electric field gradients on a coarser k-mesh as a check (10 atoms, 968 k-points): 83 s on 4 vCPUs (Intel Xeon).", "r²SCAN single point (10 atoms, 486 k-points): 64 s on 4 vCPUs (Intel Xeon).", "Together these used 18 vCPU-minutes."]}}